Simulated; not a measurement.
{"formula": "CaLa2Mn3O9", "space_group": "P-3c1", "property": "orbital make-up of the electronic states", "method": {"name": "r²SCAN+U (U = 1.7 eV on Mn), with Löwdin's projections of the states", "program": "our DFT code", "known_error": "In our tests on eleven compounds of Cr to Ni, VASP's U, which acts on other orbitals than our DFT code's, gave the d states 1 to 9 points more of the valence edge, in one made the lowest empty state another band's, and moved the d states' centre up by up to 0.4 eV and the anion's p down by up to 0.6 in the five where those were compared, while another choice of orbitals often changes a share by 10 to 60% of itself."}, "notes": ["Our DFT code projects the states on free atoms' orbitals, made orthogonal by Löwdin's method, and our own script averages over energy, so counts and shares are approximate.", "A shell's centre is the mean energy of the middle 80% of its filled states, over all its element's atoms, and its marks are the means around their 10% and 90% points. Its count includes its share of the bonds, so a formally empty shell has one too.", "What a shell has below the lowest energy that is counted, as in the 2s bands of N, O and F, is left out, so its count can be short.", "Energies are from the Fermi level, and states are counted down to −12 eV. A shell may have gaps between its marks, so its centre is a mean and needn't be a level. Weight in a distant band can pull a mark far out, and the centre too.", "The U lowers the filled states of the shell that it acts on and raises the empty ones, so these figures depend on its size.", "Densities of states are of both spins, and are converged to about 5%, except beside narrow peaks and in dips. Those at the Fermi level are averaged over about 0.1 eV, so beside a steep edge they take in its tail.", "The rest of the states lies in shells that aren't named, such as most elements' outer s, or in no orbital, as between the atoms. Most metals' empty p shells aren't projected on, so their neighbours' counts and shares take in part of that weight.", "The empty d shell of Ca is projected on for the shares, and not for the counts.", "The d shells of Ca and La are wide enough to take in part of the neighbours' states, so their weight in the filled states and at the Fermi level can be too high.", "The f shell of La is empty in the free atom, so its count is mixed in from other states, and its weight in the filled states and at the Fermi level depends much on the projection.", "The remaining notes are on the crystal's structure and ground state.", "r²SCAN+U can choose the wrong magnetic order, or give one to a crystal that really has none."], "caution": "The crystal's structure or ground state is in some doubt; see the notes after the results.", "structure": {"cell": {"a": 5.487, "c": 13.246}, "sites": [["Ca", "2a", 0, 0, 0.25], ["La", "4d", "1/3", "2/3", 0.0863], ["Mn", "2b", 0, 0, 0], ["Mn", "4d", "1/3", "2/3", 0.3322], ["O", "6f", 0.4343, 0, 0.25], ["O", "12g", 0.1143, 0.3377, 0.9177]], "relaxed_in": "r²SCAN+U (U = 1.7 eV on Mn)", "starting_structure": "a calculated one from the Alexandria database"}, "values": {"filled_shells": {"La 5d": {"electrons_per_atom": 1.2, "centre_eV": -4.24, "lower_mark_eV": -6.3, "upper_mark_eV": -2.3}, "La 4f": {"electrons_per_atom": 0.2, "centre_eV": -3.31, "lower_mark_eV": -5.7, "upper_mark_eV": -2.1}, "Mn 3d": {"electrons_per_atom": 4.9, "centre_eV": -4.55, "lower_mark_eV": -6.5, "upper_mark_eV": -1.6}, "O 2p": {"electrons_per_atom": 5.0, "centre_eV": -3.87, "lower_mark_eV": -6.2, "upper_mark_eV": -2.1}}, "states_at_the_fermi_level_per_eV_per_atom": 0.09, "mean_states_per_eV_per_atom_in_ranges_from_the_fermi_level": {"−1.5 to 0 eV": 0.089, "−0.3 to 0 eV": 0.096, "0 to 0.3 eV": 0.09, "0 to 1.5 eV": 0.099}, "shares_at_the_fermi_level_percent": {"Mn 3d": 53, "O 2p": 38, "La 5d": 1, "the rest": 8}, "states_at_the_fermi_level_per_eV_per_atom_of_its_element": {"Ca 3d": 0.004, "La 5d": 0.005, "La 4f": 0.002, "Mn 3d": 0.24, "O 2p": 0.057}}, "ground_state": {"method": "r²SCAN+U", "program": "our DFT code", "energy_above_hull_meV_per_atom": 0, "magnetic_order": "ferromagnetic", "kind_of_order_is_decided_in_this_method": false}, "notes_on_the_results": {"notes": ["Within 1.5 eV of the Fermi level the density of states, per eV and atom and averaged over about 0.1 eV, is highest (0.15) at −0.40 eV. Unaveraged, it is under 0.002, as in a gap or a very light band, from about −1.68 to −1.33 eV.", "The remaining notes are on the crystal's structure and ground state.", "The Mn ions lie on a symmetry axis and, by a rough count from the net moment, may have their d level partly filled, and no run started from a Jahn–Teller distortion that alternates from ion to ion. So r²SCAN+U could have missed a gap that needs such a distortion, or an order of the orbitals or charges.", "The electrons with a U may settle in several states, and this is the lowest that a search found in this cell.", "The ground state's Fermi level lies about 1.3 eV above a gap of about 0.3 eV, with 4 electrons between them for every 30 atoms.", "The crystal comes out as a metal with its U, which suits insulators: a U favours moments, and an order of charges or orbitals that would open a gap can be missed."]}, "run_times": {"this_property": ["Our DFT code, r²SCAN+U single point with density of states, 2 runs (30 atoms, 192 k-points, 980-point k-mesh for the density of states, spin-polarised): 1.9 to 2.4 min each on 16 vCPUs (Intel Xeon).", "Of these, the runs added for the analysis of the shells (methods run: r²SCAN+U) used 31 vCPU-minutes.", "Of these, the runs added for the analysis of the Fermi level (methods run: r²SCAN+U) used 38 vCPU-minutes.", "A calculation may also rest on runs that weren't added for it."]}}